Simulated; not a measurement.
{"conductor": "Mo (bcc)", "boundary": "Σ5 (210)[001] symmetric tilt boundary", "disorientation_deg": 36.9, "guest": "Ni", "series": ["The resistance that guests add to the Σ5 (210)[001] symmetric tilt boundary of Mo (bcc)", "The resistance that Ni adds to conductors' grain boundaries"], "method": "Landauer transmission at zero bias between two semi-infinite perfect crystals, from plane-wave PAW DFT in our DFT code, in r²SCAN, PBEsol and LAK (the meta-GGA of Lebeda, Aschebrock and Kümmel), all on one structure. The junction's potential comes from a slab of 277 atoms, with about 15 Å or more of each crystal, k-points that span 38 Å or more, a Gaussian smearing of 0.1 eV and no search for lower electronic states. Each crystal's potential comes from a bulk run of its own. The plane waves fade out smoothly around 480 eV in r²SCAN, 360 eV in PBEsol and 570 eV in LAK. The conductance per area, G, is averaged over the electrons' energies at 300 K, with the atoms at rest, and is summed over 352 inequivalent k-points in r²SCAN, which the program refined. With G₁ and G₂ the perfect crystals' ballistic conductances, the specific resistance is 1/G − (1/G₁ + 1/G₂)/2, a formula that takes the arriving electrons' directions to be randomised. 1 fΩ m² is 10⁻¹⁵ Ω m². Those sizes and methods are of the cell with 1.13 guests per nm². The clean boundary has the same cutoffs, in its own repeat.", "structure_found_by": "The clean boundary is flat, ordered and at 0 K. 8,089 trials on interatomic potentials, ranked by the learned potential PET-MAD, proposed its forms. r²SCAN relaxed the best in a periodic bicrystal, whose boundaries are about 13 Å apart, and this is the lowest that ended soundly, or the simplest that ties with it. It was then set between two perfect crystals at r²SCAN's lattice, which were held at the offset of that bicrystal's grains, and r²SCAN relaxed the 19 Å between them again, in a slab with about 7 Å or more of each. At 1.13 guests per nm², a learned potential proposed the guest's sites, r²SCAN relaxed 8 of them, and the lowest sound one was taken. Every cell was relaxed as a bicrystal with guests at one of its two boundaries, whose grains could part and slide, and then between perfect crystals as the clean one was. The guests are an ordered array, and not a random one. The dilute guest had no moment over 0.1 μB, so no cell has spin.", "tests": "On 15 ordered grain boundaries in 11 conductors, 25 Å of each crystal in the slab changed the resistance by at most 0.5%. Relaxing a region about 10 Å thicker around each of those boundaries changed its resistance by at most 2%. As a second code, SIESTA with TBtrans repeated 200 of our smaller ordered boundaries in PBEsol, on the same structures and by the same formula. Of those, 95 had a guest, and 183 were drawn at random. It gave no result on 2 more. Our DFT code's whole resistance differed from SIESTA's by a median 1.3%, and by at most 20%. In seven null tests, in which the guest was the host's own atom in a shaken supercell, the resistance came within 1.5% of the clean boundary's, and our margin for a real change is twice that. Without the refined run, what the guests add in the main method moved by a median 0.2% of the clean boundary's resistance, and by at most 3%, in 51 cells of 19 cases. A null test at copper's coherent twin was then 3.6% off, so without that run the margin is 7% at a boundary that reflects under a tenth.", "lab_check": "We found no usable measurement of what a known amount of an impurity adds to a boundary's resistance. On elemental metals' clean boundaries this method missed its lab check, as in earlier studies, since real polycrystals resisted up to several times as much.", "the_dilute_site": {"about": "In r²SCAN, PBEsol and RPBE, on r²SCAN's structures, scaled to each method's lattice, at a fixed length and at 0 K. A negative energy favours the boundary over the guest's lowest site in the bulk. In 20 tests, twice the area moved such an energy by about 0.04 eV on average (3 to 6% of the mean size), and by 0.2 eV at most. The lab check above isn't of these energies.", "sort": "in place of Mo", "distance_from_the_boundary's_plane_A": 0.62, "segregation_energy_eV": {"r²SCAN": -1.54, "PBEsol": -1.49, "RPBE": -1.37}}, "by_coverage": [{"guests_per_nm2": 1.13, "guests'_spacing_along_their_rows_and_between_those_A": [7.0, 12.6], "doubts": ["Some of these results are doubtful; see the notes after them."], "results": {"r²SCAN": {"specific_resistance_fOhm_m2": 0.908, "conductance_per_fOhm_m2": 0.5769, "perfect_crystal's_ballistic_conductance_per_fOhm_m2": 1.21, "percent_of_channels_reflected": 52.4, "program's_estimate_of_the_k_sum's_error_in_the_conductance_percent": 0.8}, "PBEsol": {"specific_resistance_fOhm_m2": 0.868, "conductance_per_fOhm_m2": 0.6, "perfect_crystal's_ballistic_conductance_per_fOhm_m2": 1.25, "percent_of_channels_reflected": 52.1, "program's_estimate_of_the_k_sum's_error_in_the_conductance_percent": 0.8}, "LAK": {"specific_resistance_fOhm_m2": 0.961, "conductance_per_fOhm_m2": 0.5498, "perfect_crystal's_ballistic_conductance_per_fOhm_m2": 1.17, "percent_of_channels_reflected": 52.9, "program's_estimate_of_the_k_sum's_error_in_the_conductance_percent": 0.9}}, "clean_boundary's_specific_resistance_fOhm_m2": {"r²SCAN": 0.946, "PBEsol": 0.908, "LAK": 0.991}, "added_resistance_fOhm_m2": {"r²SCAN": -0.038, "PBEsol": -0.04, "LAK": -0.03}, "added_as_percent_of_the_clean": {"r²SCAN": -4, "PBEsol": -4, "LAK": -3}, "agreement": "All 3 methods with a value have it lower the resistance, by 3% to 4%.", "in_r²SCAN": {"guest's_neighbours_within_1.25_times_its_shortest_bonds_A": {"Mo": [2.46, 2.46, 2.5, 2.51, 2.51, 2.65, 2.65, 2.82, 2.83, 2.83]}, "widening_over_the_clean_boundary_A": -0.06, "grains'_slide_from_the_start_A": 0.11, "largest_change_in_a_distance_under_3.5_A_from_the_start_A": 0.04, "guest's_Bader_charge_e": -0.73}, "notes_on_the_results": {"doubts": ["In r²SCAN and PBEsol and LAK this cell or the clean one lacks the second, refined self-consistent run, so their difference is less sure."]}}], "the_boundary": {"about": "In r²SCAN, for the clean boundary in the periodic bicrystal. A bond joins atoms within 3.8 Å. An atom is disturbed if its neighbours lie, as a root mean square, over a tenth of the shortest bond from their places in either grain.", "lattice_constants_A": [3.151, 3.151, 3.151], "energy_J_m2": 2.16, "excess_volume_A3_per_A2": 0.24, "repeat's_area_A2": 88.8, "the_boundary's_plane_is": "no mirror or glide plane", "disturbed_atoms_per_nm2": 34.9, "net_bonds_missing_per_nm2": 2.3, "shortest_distances_A": {"bicrystal": {"Mo–Mo": 2.51}, "bulk": {"Mo–Mo": 2.73}}}, "structure_at_1.13_guests_per_nm2": {"guest's_place_among_the_atoms_between_counted_from_0": 52, "repeat_in_the_plane_A": [[12.6031, 0.0, 0.0], [0.0, 7.0453, 0.0]], "lower_crystal": {"fills_the_heights_below_A": 3.379, "vectors_A": [[3.1508, 0.0, 0.0], [0.0, 7.0453, 0.0], [-1.5754, 2.1136, 0.7045]], "atoms_A": [["Mo", 11.836, 7.047, 6.55]]}, "atoms_between_A": [["Mo", 5.534, 5.639, 3.735], ["Mo", 8.684, 5.639, 3.735], ["Mo", 11.835, 5.637, 3.729], ["Mo", 2.384, 5.637, 3.73], ["Mo", 3.959, 0.709, 4.436], ["Mo", 7.109, 0.71, 4.437], ["Mo", 10.258, 0.709, 4.435], ["Mo", 0.807, 0.707, 4.433], ["Mo", 2.383, 2.815, 5.139], ["Mo", 5.535, 2.817, 5.148], ["Mo", 8.683, 2.817, 5.148], ["Mo", 11.834, 2.815, 5.138], ["Mo", 0.807, 4.937, 5.842], ["Mo", 3.96, 4.938, 5.841], ["Mo", 7.108, 4.941, 5.846], ["Mo", 10.256, 4.938, 5.841], ["Mo", 11.832, 0.001, 6.552], ["Mo", 2.384, 0.001, 6.553], ["Mo", 8.681, 0.003, 6.569], ["Mo", 5.535, 0.003, 6.57], ["Mo", 0.806, 2.105, 7.255], ["Mo", 10.256, 2.113, 7.258], ["Mo", 3.96, 2.113, 7.259], ["Mo", 7.107, 2.116, 7.259], ["Mo", 11.833, 4.208, 7.928], ["Mo", 2.382, 4.208, 7.928], ["Mo", 8.682, 4.222, 7.952], ["Mo", 5.533, 4.222, 7.953], ["Mo", 10.244, 6.365, 8.655], ["Mo", 0.805, 6.353, 8.665], ["Mo", 3.97, 6.365, 8.656], ["Mo", 7.107, 6.366, 8.681], ["Mo", 11.837, 1.383, 9.386], ["Mo", 2.376, 1.382, 9.387], ["Mo", 8.679, 1.395, 9.4], ["Mo", 5.535, 1.395, 9.402], ["Mo", 0.804, 3.5, 10.022], ["Mo", 10.273, 3.517, 10.02], ["Mo", 3.94, 3.517, 10.02], ["Mo", 7.107, 3.538, 10.021], ["Mo", 11.825, 5.656, 10.647], ["Mo", 2.386, 5.655, 10.65], ["Mo", 8.74, 5.657, 10.769], ["Mo", 5.476, 5.656, 10.774], ["Mo", 10.215, 0.684, 11.662], ["Mo", 3.994, 0.682, 11.664], ["Mo", 7.103, 0.672, 11.676], ["Mo", 0.803, 0.633, 11.721], ["Mo", 8.686, 2.947, 12.035], ["Mo", 11.838, 2.837, 12.044], ["Mo", 2.369, 2.841, 12.044], ["Mo", 5.522, 2.95, 12.037], ["Ni", 0.798, 4.94, 12.451], ["Mo", 11.089, 5.454, 13.116], ["Mo", 3.106, 5.459, 13.121], ["Mo", 8.433, 5.405, 13.274], ["Mo", 5.757, 5.406, 13.281], ["Mo", 0.799, 3.029, 14.081], ["Mo", 10.202, 3.032, 14.083], ["Mo", 3.999, 3.033, 14.083], ["Mo", 7.1, 2.978, 14.098], ["Mo", 11.83, 0.826, 14.529], ["Mo", 2.369, 0.827, 14.53], ["Mo", 8.686, 0.831, 14.532], ["Mo", 5.513, 0.833, 14.533], ["Mo", 0.797, 5.838, 15.131], ["Mo", 10.221, 5.824, 15.461], ["Mo", 3.975, 5.825, 15.465], ["Mo", 7.099, 5.827, 15.516], ["Mo", 11.819, 3.721, 16.066], ["Mo", 2.379, 3.721, 16.067], ["Mo", 8.658, 3.69, 16.121], ["Mo", 5.54, 3.69, 16.122], ["Mo", 0.797, 1.557, 16.715], ["Mo", 10.256, 1.571, 16.759], ["Mo", 3.941, 1.571, 16.76], ["Mo", 7.099, 1.565, 16.786], ["Mo", 11.845, 6.534, 17.443], ["Mo", 2.351, 6.534, 17.444], ["Mo", 8.678, 6.529, 17.494], ["Mo", 5.519, 6.529, 17.494], ["Mo", 0.796, 4.414, 18.13], ["Mo", 10.256, 4.395, 18.194], ["Mo", 3.94, 4.395, 18.196], ["Mo", 7.098, 4.388, 18.231], ["Mo", 11.83, 2.296, 18.857], ["Mo", 2.365, 2.296, 18.857], ["Mo", 8.678, 2.287, 18.891], ["Mo", 5.517, 2.287, 18.891], ["Mo", 0.796, 0.181, 19.556], ["Mo", 10.26, 0.182, 19.58], ["Mo", 3.935, 0.182, 19.58], ["Mo", 7.097, 0.176, 19.6], ["Mo", 5.516, 5.114, 20.302], ["Mo", 2.365, 5.115, 20.281], ["Mo", 11.829, 5.115, 20.281], ["Mo", 8.678, 5.114, 20.302], ["Mo", 7.097, 2.992, 21.004], ["Mo", 3.94, 2.994, 20.994], ["Mo", 0.795, 3.001, 20.976], ["Mo", 10.253, 2.994, 20.994], ["Mo", 8.675, 0.885, 21.706], ["Mo", 5.518, 0.885, 21.706], ["Mo", 2.366, 0.887, 21.692], ["Mo", 11.827, 0.887, 21.692], ["Mo", 10.251, 5.816, 22.402], ["Mo", 7.096, 5.813, 22.41], ["Mo", 3.941, 5.816, 22.402], ["Mo", 0.795, 5.818, 22.398]], "upper_crystal": {"fills_the_heights_above_A": 22.755, "vectors_A": [[-3.1508, 0.0, 0.0], [0.0, -7.0453, 0.0], [1.5754, -2.1136, 0.7045]], "atoms_A": [["Mo", 3.945, 0.179, 19.585]]}}, "run_times": ["r²SCAN relaxation between two leads, in our DFT code (189 atoms): 23 s on one H200.", "r²SCAN relaxation of a bicrystal and its third vector, in our DFT code (146 atoms): 186 s on 32 vCPUs (AMD EPYC).", "r²SCAN relaxation of a bicrystal and its third vector, in our DFT code (146 atoms): 13 s on one H100.", "r²SCAN relaxation between two leads, in our DFT code (189 atoms): 700 s on 32 vCPUs (Intel Xeon).", "r²SCAN transmission in our DFT code (277 atoms): 14,522 s on 32 vCPUs (AMD EPYC).", "PBEsol transmission in our DFT code (277 atoms): 9,521 s on 32 vCPUs (Intel Xeon).", "LAK transmission in our DFT code, in which at least one calculation stopped for want of memory (277 atoms): 1,180 s on 32 vCPUs (Intel Xeon).", "LAK transmission in our DFT code, 2 runs (277 atoms): 620 to 643 s each on one H100.", "r²SCAN transmission in our DFT code (277 atoms): 466 s on one H100.", "PBEsol transmission in our DFT code (277 atoms): 618 s on one H100.", "transmission in our DFT code, with no result as it passed its time limit: 36,004 s on 32 vCPUs (Intel Xeon)."]}